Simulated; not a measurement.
{"molecule": "TeI4", "what": "The cross section and rate for the ionisation of tellurium tetraiodide by electrons, with its polarisability, in the gas", "formula": "I4Te", "about": "Each species is calculated as one molecule in vacuum, in its lowest form found. Molecules are chosen to fill series, and some have never been made.", "series": ["The ions of MI4, in the gas", "The ions of TeX4, in the gas", "The ions of TeIₙ, in the gas"], "method": {"structure": "The lowest form found of the neutral, a singlet, from starts that the learned potential OrbMol-v2 proposed. It was relaxed in ωB97X-D3(BJ), in PySCF.", "cross_section": "The binary-encounter-Bethe (BEB) model of Kim and Rudd (Phys. Rev. A 50, 3954), a formula with no fitted constant, on the binding and kinetic energies of Hartree–Fock orbitals from PySCF 2.15.1. Those are in def2-TZVP. The level with the largest share (91%) of the orbital that ωB97X-D3(BJ)'s ion lacks is moved to ωB97M-V's vertical ionisation energy, as is any that lies above that, and the others keep Hartree–Fock's energies, which are often too deep. The rates depend strongly on those levels, so they're rougher than the peak. It's the total over all the ions that a collision gives, but leaves out excitation followed by autoionisation. Orbitals of like energies are listed together. Atoms beyond Ne have that basis uncontracted, and SBKJC core potentials, after Huo and Kim (Chem. Phys. Lett. 319, 576). Ionisation from those cores is left out.", "on_G₀W₀'s_levels": "The same sum, on ωB97X-D3(BJ)'s orbitals in that basis, with their binding energies from PySCF's G₀W₀ (density-fitted, by analytic continuation), and with no level moved. Each estimates a band of the photoelectron spectrum, without spin–orbit coupling, though beyond about 20 eV a real band often breaks up into satellites. Levels that DFT puts deeper than 40 eV only keep DFT's energies, and are marked so. A level's make-up is Löwdin's, in the free atoms' orbitals.", "dipole_and_polarisability": "ωB97M-V without its VV10 term, in PySCF, with all electrons in x2c-TZVPPall and diffuse functions. The polarisability is the electronic part alone, from the dipole in small static fields."}, "checks_against_measurements": ["On 13 measured peak cross sections of main-group molecules (etchants, CO2 and halides of Si, Ga, Ge and Sn), BEB on Hartree–Fock's levels is off by a mean of 1.54 Å² (20.6%), and it misses the limits that were set beforehand (20% in values, 50% in their differences, and 85% of those with the right sign). Its mean signed error is -9.8%, and its largest is 3.71 Å². Its differences between related molecules are 38% off, and 10 of the 11 that are clearly not zero have the right sign. On those 13, BEB on G₀W₀'s levels is off by 22.7%, and misses the limits too. On 7 more (alcohols, oxides of nitrogen and C2H2), which are too few to judge, the two are off by 12.5% and 20.6%, or 16.1% and 19.5% with a rough value for SiMe4.", "The rates, and the cross sections away from the peak, aren't checked.", "On 240 measured photoelectron bands up to 20 eV, of 50 small closed-shell molecules with no metal (matched in order), G₀W₀ is off by a mean of 0.24 eV (1.6%) and at most 1.0 eV, which passes the limit of 3% that was set beforehand. On 58 measured first bands of closed shells, many with heavy atoms, G₀W₀ is off by a mean of 0.15 eV (1.3%) and at most 0.5 eV, which passes the limit of 3% that was set beforehand. Radicals' aren't checked.", "On 16 measured polarisabilities (of hydrides, halides, three metallocenes and OsO4), ωB97M-V is off by a mean of 0.31 Å³ (3.6%), which passes the limit of 6% that was set beforehand, as do its trends. It had no case like this one, so this counts as unchecked."], "vertical_ionisation_energy_eV": {"ωB97M-V": 8.3, "PBE0-D3(BJ)": 8.34, "r²SCAN-D4": 8.31, "B2GP-PLYP-D3(BJ)": 8.34, "CCSD(T)": 8.3}, "Hartree–Fock_orbitals_[binding_eV,kinetic_eV,electrons]": [[8.9, 15.0, 2, "moved to the ionisation energy"], [9.7, 14.1, 4], [9.9, 13.3, 4], [11.0, 14.1, 2], [11.4, 13.0, 4], [11.9, 12.1, 2], [13.9, 11.7, 2], [14.3, 12.2, 4], [21.5, 12.3, 2], [24.0, 10.1, 4], [25.5, 10.3, 2], [27.9, 7.6, 2]], "BEB_cross_section_Å²": {"10 eV": 0.709, "12 eV": 3.36, "15 eV": 8.25, "20 eV": 14.9, "30 eV": 21.8, "50 eV": 25.5, "70 eV": 24.8, "100 eV": 22.5, "200 eV": 16.2, "500 eV": 8.78, "1000 eV": 5.15}, "its_peak": {"eV": 53, "Å²": 25.5}, "BEB_rate_coefficient_for_Maxwellian_electrons_m³_per_s": {"kT = 2 eV": {"value": 1.6e-15, "with_the_methods'_highest_and_lowest_ionisation_energies": [1.6e-15, 1.6e-15]}, "kT = 3 eV": {"value": 1.1e-14, "with_the_methods'_highest_and_lowest_ionisation_energies": [1.1e-14, 1.1e-14]}, "kT = 5 eV": {"value": 5.7e-14, "with_the_methods'_highest_and_lowest_ionisation_energies": [5.7e-14, 5.7e-14]}, "kT = 10 eV": {"value": 2.4e-13, "with_the_methods'_highest_and_lowest_ionisation_energies": [2.4e-13, 2.4e-13]}}, "on_G₀W₀'s_levels": {"G₀W₀_levels_[binding_eV,kinetic_eV,electrons,make-up]": [[8.7, 15.2, 2, "86% I 5p"], [9.1, 14.3, 4, "100% I 5p"], [9.3, 13.5, 4, "99% I 5p"], [10.4, 14.3, 2, "99% I 5p"], [10.6, 12.8, 2, "96% I 5p"], [10.8, 13.4, 2, "94% I 5p"], [11.1, 12.1, 2, "99% I 5p"], [13.0, 11.8, 4, "51% I 5p, 40% Te 5p"], [13.6, 12.8, 2, "56% I 5p, 35% Te 5p"], [19.2, 12.5, 2, "63% I 5s, 29% Te 5s"], [20.6, 9.8, 2, "86% I 5s"], [20.8, 10.9, 2, "89% I 5s"], [22.1, 10.5, 2, "89% I 5s"], [24.0, 7.7, 2, "46% Te 5s, 42% I 5s"]], "BEB_cross_section_Å²": {"10 eV": 1.15, "12 eV": 4.56, "15 eV": 10.2, "20 eV": 17.2, "30 eV": 24.9, "50 eV": 28.5, "70 eV": 27.5, "100 eV": 24.8, "200 eV": 17.6, "500 eV": 9.51, "1000 eV": 5.57}, "its_peak": {"eV": 51, "Å²": 28.5}, "BEB_rate_coefficient_for_Maxwellian_electrons_m³_per_s": {"kT = 2 eV": 2.1e-15, "kT = 3 eV": 1.3e-14, "kT = 5 eV": 6.8e-14, "kT = 10 eV": 2.7e-13}, "agreement": "Its first level, at 8.69 eV, is 1% above ωB97M-V's vertical ionisation energy without its spin–orbit shift. Its peak is 12% above that on Hartree–Fock's levels, and its rate at kT = 3 eV is 24% above theirs."}, "in_ωB97M-V": {"dipole_moment_D": 1.07, "mean_polarisability_Å³": 30.9}, "atoms_in_ωB97X-D3(BJ)_Å": "Te 0.000 0.000 0.000; I -1.698 -1.987 1.024; I -1.897 1.789 0.330; I 1.249 0.135 2.309; I 1.691 1.989 -1.034", "run_times": ["ωB97X-D3(BJ) relaxations of a neutral species, with its vibrations, and its single points in four functionals and with spin–orbit coupling, and its ions at that structure, its Hartree–Fock orbitals and its dipole in small fields, in PySCF (5 atoms): 1,522 s on 8 vCPUs (Intel Xeon).", "ωB97X-D3(BJ) single points of a neutral and its cation, with the neutral's Hartree–Fock orbitals and G0W0 levels, in PySCF (5 atoms): 173 s on 8 vCPUs (AMD EPYC)."]}